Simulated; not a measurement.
{"material": "P6₃/mmc Ti(10-10) on R-3m PtCoO₂(01-12)", "family": "joints between two conductors", "design": {"substrate": "PtCoO2", "film": "Ti", "fit": 1}, "method": "One abrupt interface between two stoichiometric slabs in vacuum, at 0 K, with the film strained to the substrate. Indices are on the axes of each space group's standard setting. Each crystal was relaxed beforehand in r²SCAN+rVV10 in VASP. The learned potential PET-MAD ranked its faces and endings, and with D3 chose the arrangement, and but for magnetic metals and some other magnets set the film's thinning and inner displacements and each slab's far face, which DFT holds as they are. r²SCAN+rVV10 in our DFT code (PAW, 480 eV, dipole correction) relaxed up to 6 Å on each side of the interface, and the same atoms of each slab alone, for up to three pairs of endings. The values are those of the pair with the highest work of separation less the cost of its two cuts, which is the potential's less what the bare slabs gain in DFT.", "check_against_measurements": {"summary": "The works were compared with published values for 30 pairs. The 6 pairs of solid elements, whose values rest on estimated surface energies, were 0.27 J/m² off (root mean square), but the 24 of a metal on a carbide, nitride or boride, mostly measured as liquid drops and then raised by 28% (the median by which the solid metals' calculated surface energies exceed their liquids' measured surface tensions), were 1.3 J/m² too high on average, and their differences hardly beat predicting none (1.15 against 1.26 J/m²). The work functions of 41 faces, nearly all of elements, were 0.31 eV off, and 0.11 eV too low on average. Works between other compounds, and the distance, are unchecked. About a fifth of the library was added after this comparison: most of its magnets, ordered alloys and semimetals, every crystal of over 24 atoms, and those with Pr, Nd or a noble gas.", "properties": {"work of separation": {"bar": "missed, with an error in a change of 1.18 J/m², against a bar of 0.45 and 1.44 for predicting no change", "least_change_taken_as_resolved": "1.45 J/m²"}, "contact potential": {"bar": "missed, with an error in a change of 0.41 eV, against a bar of 0.30 and 0.82 for predicting no change", "least_change_taken_as_resolved": "0.45 eV"}}}, "warnings": ["Nothing tests how far the two crystals would react in time, or whether this interface could be grown. Other faces, endings or oxygen contents can give very different values."], "substrate": {"formula": "PtCoO2", "space_group": "R-3m", "lattice_lengths_A": [2.815, 2.815, 17.819], "face": "(01-12)", "cells_in_the_ending": 1, "outer_planes_before_relaxing": "O, PtCo at 0.5 Å, O at 1.1 Å, O at 2.4 Å", "on_the_relaxed_bare_face": "each element's outermost atom lies at a depth of 0.0 Å for O, 0.5 Å for Co and 0.6 Å for Pt", "bare_work_function_eV": 5.08}, "film": {"formula": "Ti", "space_group": "P6_3/mmc", "lattice_lengths_A": [2.93, 2.93, 4.638], "face": "(10-10)", "cells_in_the_ending": 1, "outer_planes_before_relaxing": "Ti, Ti at 0.8 Å, Ti at 2.5 Å", "note": "The lattice lengths are the unstrained crystal's, and the bare levels the strained film's.", "bare_work_function_eV": 4.01}, "fit": "5 cells of Ti(10-10) on 4 of PtCoO₂(01-12), with [1-21-3] along [2-1-10], in 69.4 Å² and 130 atoms; the film is strained by +3.4% and −1.3% in the plane and −1.0% along its normal", "values": {"work_of_separation_J_per_m2": 4.76, "shortest_distance_across_A": 1.97, "contact_potential_eV": -1.07}, "standard_errors": {}, "definitions": {"work_of_separation_J_per_m2": "The energy to part the interface into two relaxed slabs, with the film still strained.", "shortest_distance_across_A": "The shortest distance between an atom of the substrate and one of the film.", "contact_potential_eV": "The film's work function less the substrate's, on the bare faces that join."}, "search": ["the learned potential PET-MAD, with D3's dispersion, relaxed 32 placings, and has a work of separation of 5.23 J/m² for this one", "PtCoO₂ ends, before relaxing and in one cell of its face, in O, PtCo at 0.5 Å, O at 1.1 Å, O at 2.4 Å", "Ti ends, before relaxing and in one cell of its face, in Ti, Ti at 0.8 Å, Ti at 2.5 Å"], "other_endings": [], "bonding": "shortest distance across 1.97 Å (Ti–O, the film's atom first); contacts within 1.17 times their covalent radii and 0.7 Å of both atoms' shortest: Ti–O 17.3 per nm² at 1.97–2.57 Å, Ti–Co 14.4 per nm² at 2.49–3.01 Å, Ti–Pt 14.4 per nm² at 2.51–3.09 Å", "structure": {"cell_A": [[-5.631, 0.0, 0.0], [-2.815, -12.316, 0.0], [0.0, 0.0, 35.84]], "symbols": "O Co Pt O O Co Pt O O Co Pt O O Co Pt O O Co Pt O O Co Pt O O Co Pt O O Co Pt O O Co Pt O O Co Pt O O Co Pt O O Co Pt O O Co Pt O O Co Pt O O Co Pt O O Co Pt O O Co Pt O O Co Pt O O Co Pt O O Co Pt O Ti Ti Ti Ti Ti Ti Ti Ti Ti Ti Ti Ti Ti Ti Ti Ti Ti Ti Ti Ti Ti Ti Ti Ti Ti Ti Ti Ti Ti Ti Ti Ti Ti Ti Ti Ti Ti Ti Ti Ti Ti Ti Ti Ti Ti Ti Ti Ti Ti Ti", "substrate_atoms": 80, "positions_from_the_learned_potential_A": [[-4.22, -3.74, 6.86], [-5.63, -2.67, 7.38], [-4.22, -5.62, 7.42], [-4.22, -1.44, 7.83], [-5.63, -3.07, 9.18], [-4.22, -1.92, 9.68], [-5.63, -5.0, 9.72], [-5.63, -0.78, 10.22], [-4.22, -2.43, 11.51], [-5.63, -1.29, 12.03], [-4.22, -4.37, 12.03], [-4.22, -0.14, 12.58], [-5.64, -1.77, 13.87], [-4.24, -0.62, 14.42], [-5.62, -3.71, 14.34], [-5.6, -5.63, 14.85], [-4.26, -1.16, 16.29], [-5.57, -6.22, 16.79], [-4.23, -3.11, 16.79], [-4.14, -5.09, 17.37], [-1.41, -3.74, 6.86], [-2.81, -2.67, 7.38], [-1.41, -5.62, 7.42], [-1.41, -1.44, 7.83], [-2.81, -3.07, 9.18], [-1.41, -1.92, 9.68], [-2.82, -5.0, 9.72], [-2.81, -0.78, 10.22], [-1.41, -2.43, 11.51], [-2.82, -1.29, 12.03], [-1.41, -4.37, 12.03], [-1.41, -0.14, 12.58], [-2.83, -1.77, 13.87], [-1.43, -0.62, 14.41], [-2.82, -3.71, 14.32], [-2.79, -5.63, 14.84], [-1.46, -1.15, 16.27], [-2.71, -6.22, 16.77], [-1.44, -3.11, 16.69], [-1.3, -5.04, 17.32], [-4.22, -9.9, 6.86], [-5.63, -8.83, 7.38], [-4.22, -11.78, 7.42], [-4.22, -7.59, 7.83], [-5.63, -9.22, 9.18], [-4.22, -8.08, 9.68], [-5.63, -11.16, 9.72], [-5.63, -6.94, 10.22], [-4.22, -8.59, 11.51], [-5.63, -7.45, 12.03], [-4.22, -10.52, 12.03], [-4.22, -6.3, 12.56], [-5.61, -7.95, 13.85], [-4.2, -6.78, 14.36], [-5.64, -9.9, 14.36], [-5.65, -11.79, 14.95], [-4.15, -7.34, 16.26], [-2.86, -0.08, 16.92], [-4.19, -9.3, 16.68], [-4.27, -11.18, 17.54], [-7.04, -9.9, 6.86], [-2.81, -8.83, 7.38], [-7.04, -11.78, 7.42], [-7.04, -7.59, 7.83], [-2.81, -9.22, 9.18], [-7.04, -8.08, 9.68], [-2.82, -11.16, 9.72], [-2.81, -6.94, 10.22], [-7.04, -8.59, 11.51], [-2.82, -7.45, 12.03], [-7.04, -10.52, 12.03], [-7.04, -6.3, 12.55], [-2.8, -7.95, 13.85], [-7.01, -6.78, 14.35], [-2.81, -9.9, 14.34], [-2.83, -11.79, 14.94], [-6.97, -7.32, 16.2], [-0.05, -0.08, 16.92], [-7.06, -9.24, 16.71], [-7.09, -11.16, 17.49], [-3.2, -2.53, 28.98], [-6.02, -2.54, 28.21], [-2.35, -1.29, 26.6], [-5.17, -1.3, 25.84], [-3.19, -2.52, 24.12], [-6.01, -2.53, 23.33], [-2.48, -1.34, 21.68], [-5.37, -1.4, 21.08], [-3.07, -2.18, 19.08], [-5.88, -2.25, 18.7], [-4.89, -5.0, 28.98], [-2.08, -5.01, 28.21], [-4.04, -3.75, 26.6], [-1.23, -3.76, 25.84], [-4.88, -4.99, 24.12], [-2.06, -4.99, 23.33], [-4.12, -3.84, 21.37], [-1.34, -3.72, 20.94], [-5.43, -4.89, 18.97], [-2.65, -4.73, 18.74], [-6.58, -7.46, 28.98], [-3.77, -7.47, 28.21], [-5.73, -6.22, 26.6], [-2.92, -6.22, 25.84], [-6.57, -7.45, 24.12], [-3.75, -7.45, 23.33], [-5.76, -6.25, 21.46], [-2.9, -6.28, 20.87], [-6.91, -7.41, 18.87], [-4.13, -7.37, 18.47], [-2.64, -9.92, 28.98], [-5.46, -9.93, 28.21], [-7.42, -8.68, 26.6], [-4.61, -8.69, 25.84], [-2.63, -9.91, 24.12], [-5.44, -9.92, 23.33], [-7.33, -8.69, 21.44], [-4.52, -8.69, 20.89], [-2.81, -9.8, 18.98], [-5.64, -9.87, 18.73], [-1.51, -0.07, 28.98], [-4.33, -0.08, 28.21], [-3.48, -11.14, 26.6], [-6.3, -11.15, 25.84], [-1.5, -0.06, 24.12], [-4.32, -0.06, 23.33], [-3.28, -11.08, 21.58], [-6.0, -11.11, 21.09], [-4.31, -12.26, 19.26], [-7.2, -12.24, 19.16]], "relaxed_positions_A": [[-4.22, -3.74, 6.86], [-5.63, -2.67, 7.38], [-4.22, -5.62, 7.42], [-4.22, -1.44, 7.83], [-5.63, -3.07, 9.18], [-4.22, -1.92, 9.68], [-5.63, -5.0, 9.72], [-5.63, -0.78, 10.22], [-4.22, -2.43, 11.51], [-5.63, -1.29, 12.03], [-4.22, -4.37, 12.03], [-4.23, -0.13, 12.57], [-5.65, -1.78, 13.86], [-4.25, -0.63, 14.42], [-5.62, -3.72, 14.35], [-5.6, -5.64, 14.86], [-4.28, -1.16, 16.28], [-5.57, -6.22, 16.81], [-4.22, -3.12, 16.81], [-4.14, -5.09, 17.42], [-1.41, -3.74, 6.86], [-2.81, -2.67, 7.38], [-1.41, -5.62, 7.42], [-1.41, -1.44, 7.83], [-2.81, -3.07, 9.18], [-1.41, -1.92, 9.68], [-2.82, -5.0, 9.72], [-2.81, -0.78, 10.22], [-1.41, -2.43, 11.51], [-2.82, -1.29, 12.03], [-1.41, -4.37, 12.03], [-1.41, -0.13, 12.57], [-2.83, -1.78, 13.86], [-1.43, -0.62, 14.41], [-2.82, -3.72, 14.32], [-2.79, -5.64, 14.85], [-1.47, -1.15, 16.25], [-2.7, -6.22, 16.79], [-1.42, -3.12, 16.68], [-1.29, -5.05, 17.38], [-4.22, -9.9, 6.86], [-5.63, -8.83, 7.38], [-4.22, -11.78, 7.42], [-4.22, -7.59, 7.83], [-5.63, -9.22, 9.18], [-4.22, -8.08, 9.68], [-5.63, -11.16, 9.72], [-5.63, -6.94, 10.22], [-4.22, -8.59, 11.51], [-5.63, -7.45, 12.03], [-4.22, -10.52, 12.03], [-4.22, -6.3, 12.56], [-5.61, -7.95, 13.85], [-4.2, -6.79, 14.37], [-5.64, -9.9, 14.35], [-5.66, -11.8, 14.94], [-4.15, -7.33, 16.26], [-2.88, -0.08, 16.93], [-4.2, -9.31, 16.69], [-4.3, -11.2, 17.53], [-7.04, -9.9, 6.86], [-2.81, -8.83, 7.38], [-7.04, -11.78, 7.42], [-7.04, -7.59, 7.83], [-2.81, -9.22, 9.18], [-7.04, -8.08, 9.68], [-2.82, -11.16, 9.72], [-2.81, -6.94, 10.22], [-7.04, -8.59, 11.51], [-2.82, -7.45, 12.03], [-7.04, -10.52, 12.03], [-7.04, -6.29, 12.55], [-2.8, -7.95, 13.85], [-7.01, -6.79, 14.36], [-2.81, -9.9, 14.34], [-2.84, -11.8, 14.93], [-6.97, -7.31, 16.19], [-0.07, -0.07, 16.92], [-7.06, -9.22, 16.72], [-7.13, -11.15, 17.5], [-3.17, -2.49, 29.05], [-5.99, -2.5, 28.28], [-2.32, -1.25, 26.67], [-5.14, -1.26, 25.91], [-3.16, -2.48, 24.19], [-5.97, -2.49, 23.4], [-2.46, -1.29, 21.72], [-5.34, -1.36, 21.11], [-3.07, -2.15, 19.11], [-5.87, -2.22, 18.7], [-4.86, -4.95, 29.05], [-2.05, -4.96, 28.28], [-4.01, -3.71, 26.67], [-1.2, -3.72, 25.91], [-4.85, -4.95, 24.19], [-2.03, -4.95, 23.4], [-4.07, -3.77, 21.4], [-1.3, -3.69, 21.02], [-5.42, -4.87, 19.03], [-2.65, -4.67, 18.77], [-6.55, -7.42, 29.05], [-3.74, -7.43, 28.28], [-5.7, -6.18, 26.67], [-2.89, -6.18, 25.91], [-6.54, -7.41, 24.19], [-3.72, -7.41, 23.4], [-5.72, -6.18, 21.57], [-2.86, -6.21, 20.96], [-6.92, -7.35, 18.97], [-4.13, -7.38, 18.48], [-2.61, -9.88, 29.05], [-5.42, -9.89, 28.28], [-7.39, -8.64, 26.67], [-4.58, -8.65, 25.91], [-2.6, -9.87, 24.19], [-5.41, -9.88, 23.4], [-7.3, -8.67, 21.52], [-4.46, -8.63, 20.97], [-2.79, -9.75, 19.02], [-5.62, -9.77, 18.81], [-1.48, -0.03, 29.05], [-4.3, -0.04, 28.28], [-3.45, -11.1, 26.67], [-6.26, -11.11, 25.91], [-1.47, -0.02, 24.19], [-4.29, -0.02, 23.4], [-3.26, -11.06, 21.62], [-5.97, -11.07, 21.12], [-4.3, -12.24, 19.25], [-7.2, -12.21, 19.17]], "largest_force_eV_per_A": 0.039}, "run_times": ["structure search with the learned potential PET-MAD and D3 (130 atoms): 235 s on 16 vCPUs (AMD EPYC).", "r²SCAN+rVV10 relaxation of a slab in our DFT code, 3 runs (50 to 130 atoms): 87 to 865 s each on 16 vCPUs (AMD EPYC).", "r²SCAN+rVV10 single point of a slab in our DFT code, 3 runs (50 to 130 atoms): 101 to 403 s each on 16 vCPUs (AMD EPYC, Intel Xeon)."]}